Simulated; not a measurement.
{"formula": "Pd9Au2In", "space_group": "P4/mmm", "property": "orbital make-up of the electronic states", "method": {"name": "r²SCAN, with Löwdin's projections of the states", "program": "our DFT code", "known_error": "In our tests on 61 crystals, our DFT code and VASP agreed within 0.05 eV on a centre and 1 point on a share nine times in ten, but another choice of orbitals often changes a share by 10 to 60% of itself, and typically moves a centre by 0.1 eV, or by 0.3 for an early metal's d and 0.7 for a metal's p."}, "notes": ["Our DFT code projects the states on free atoms' orbitals, made orthogonal by Löwdin's method, and our own script averages over energy, so counts and shares are approximate.", "A shell's centre is the mean energy of the middle 80% of its filled states, over all its element's atoms, and its marks are the means around their 10% and 90% points. Its count includes its share of the bonds, so a formally empty shell has one too.", "Energies are from the Fermi level, and states are counted down to −12 eV, or −17 for In 5s and In 5p. A shell may have gaps between its marks, so its centre is a mean and needn't be a level. Weight in a distant band can pull a mark far out, and the centre too.", "Densities of states are of both spins, and are converged to about 5%, except beside narrow peaks and in dips. Those at the Fermi level are averaged over about 0.1 eV, so beside a steep edge they take in its tail.", "The rest of the states lies in shells that aren't named, such as most elements' outer s, or in no orbital, as between the atoms. Most metals' empty p shells aren't projected on, so their neighbours' counts and shares take in part of that weight.", "These states are calculated without spin–orbit coupling, which would split Au 5d and In 5p."], "values": {"filled_shells": {"Pd 4d": {"electrons_per_atom": 9.3, "centre_eV": -2.34, "lower_mark_eV": -4.6, "upper_mark_eV": -0.5}, "Au 5d": {"electrons_per_atom": 9.7, "centre_eV": -4.02, "lower_mark_eV": -5.3, "upper_mark_eV": -1.2}, "In 5s": {"electrons_per_atom": 1.1, "centre_eV": -6.31, "lower_mark_eV": -7.9, "upper_mark_eV": -1.6}, "In 5p": {"electrons_per_atom": 1.9, "centre_eV": -3.66, "lower_mark_eV": -5.7, "upper_mark_eV": -1.3}}, "states_at_the_fermi_level_per_eV_per_atom": 0.96, "mean_states_per_eV_per_atom_in_ranges_from_the_fermi_level": {"−1.5 to 0 eV": 1.76, "−0.3 to 0 eV": 1.26, "0 to 0.3 eV": 0.62, "0 to 1.5 eV": 0.35}, "shares_at_the_fermi_level_percent": {"Pd 4d": 86, "Au 5d": 3, "In 5p": 2, "In 5s": 1, "the rest": 8}, "states_at_the_fermi_level_per_eV_per_atom_of_its_element": {"Pd 4d": 1.11, "Au 5d": 0.15, "In 5s": 0.14, "In 5p": 0.18}}, "structure": {"cell": {"a": 3.983, "c": 11.847}, "sites": [["Pd", "1a", 0, 0, 0], ["Pd", "2e", 0, 0.5, 0.5], ["Pd", "2g", 0, 0, 0.3338], ["Pd", "4i", 0, 0.5, 0.1668], ["Au", "2h", 0.5, 0.5, 0.334], ["In", "1c", 0.5, 0.5, 0]], "relaxed_in": "r²SCAN", "starting_structure": "a calculated one from the Alexandria database"}, "ground_state": {"method": "r²SCAN", "program": "our DFT code", "energy_above_hull_meV_per_atom": 10, "magnetic_order": "none"}, "notes_on_the_results": {"notes": ["Within 1.5 eV of the Fermi level the density of states, per eV and atom and averaged over about 0.1 eV, is highest (2.21) at −1.40 eV. Within 1.5 eV of the Fermi level it is lowest (0.21) at the upper end of that range."]}, "run_times": {"this_property": ["Our DFT code, r²SCAN single point with density of states (12 atoms, 243 k-points, 1,734-point k-mesh for the density of states): 27 s on 16 vCPUs (AMD EPYC)."]}}